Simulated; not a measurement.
{"material": "amorphous Si₅₁P₂₆Y₂₃ oxide", "nominal_atomic_percent": {"O": 66.83, "P": 8.62, "Si": 16.92, "Y": 7.63}, "how_its_cells_were_made": "The learned potential PET-MAD-S 1.6 cooled 6 melts of about 99 atoms (starting temperature 4100 to 4400 K) at 90 to 97 K/ps, with its pressure corrected to DFT's, to 45% of their starting temperature, and then to 300 K in a few ps. VASP, in r²SCAN+rVV10 without spin, then relaxed each glass's atoms and volume at 0 K. Springs kept the hot anions from pairing. So fast a quench leaves more disorder than a real glass has, and the composition may really crystallise or unmix.", "cell": "Number 2 of 6. One cell's values scatter about the glass's.", "atoms_in_the_cell": {"O": 66, "P": 8, "Si": 17, "Y": 8}, "structure": {"method": "A learned potential's quench, last relaxed in r²SCAN+rVV10 by our DFT code.", "cubic_cell_side_angstrom": 11.083, "positions_angstrom": {"O": [[6.26, 9.28, 2.81], [10.82, 0.13, 7.68], [9.25, 4.6, 4.33], [1.96, 1.85, 10.48], [1.47, 0.32, 3.02], [6.96, 9.83, 10.35], [0.13, 6.52, 8.75], [6.78, 4.73, 5.36], [5.65, 0.77, 3.49], [7.78, 2.29, 3.8], [10.28, 1.04, 3.82], [3.02, 7.61, 5.05], [0.54, 10.81, 10.08], [6.6, 2.45, 1.62], [1.11, 2.7, 4.14], [4.12, 3.63, 8.5], [6.86, 4.27, 10.87], [3.03, 9.83, 6.72], [10.75, 7.92, 10.83], [3.54, 5.36, 10.12], [8.88, 8.77, 6.7], [5.29, 3.42, 3.6], [11.01, 3.36, 10.25], [5.18, 9.87, 8.05], [4.53, 5.74, 4.85], [5.43, 10.98, 1.02], [5.35, 7.43, 0.65], [8.03, 0.54, 7.2], [8.17, 0.15, 1.03], [6.32, 6.04, 2.6], [6.71, 7.61, 7.24], [3.94, 6.09, 7.76], [0.05, 8.91, 8.54], [4.25, 5.27, 1.52], [2.37, 5.59, 3.59], [10.52, 4.19, 7.86], [1.92, 4.69, 8.37], [7.64, 7.64, 4.66], [6.52, 1.51, 10.39], [9.01, 4.89, 9.92], [2.01, 4.03, 0.71], [4.52, 3.16, 0.04], [3.66, 10.39, 2.84], [5.57, 9.18, 5.25], [9.47, 8.43, 2.33], [10.85, 9.06, 4.65], [4.12, 1.19, 7.39], [9.32, 10.31, 9.55], [4.16, 7.26, 2.89], [8.14, 6.42, 0.58], [8.54, 3.14, 6.46], [3.31, 1.74, 2.03], [0.11, 2.21, 1.44], [2.38, 10.76, 0.78], [10.67, 6.6, 3.44], [1.0, 0.46, 5.37], [8.85, 4.19, 1.33], [0.81, 5.72, 6.21], [3.04, 10.82, 9.25], [8.82, 2.46, 8.91], [6.38, 2.56, 7.79], [8.7, 5.95, 6.45], [7.97, 10.29, 4.49], [8.94, 7.72, 9.19], [4.56, 3.39, 6.03], [1.28, 8.59, 2.76]], "P": [[10.45, 7.71, 9.37], [8.22, 4.96, 0.17], [5.14, 6.55, 1.79], [3.42, 5.0, 8.62], [10.68, 10.4, 8.91], [3.43, 6.53, 4.06], [2.75, 0.4, 2.1], [0.68, 1.27, 4.13]], "Si": [[9.85, 3.65, 9.21], [8.35, 4.53, 5.67], [7.93, 2.1, 7.56], [3.54, 4.4, 0.37], [10.87, 8.22, 3.21], [6.31, 2.22, 3.23], [0.97, 2.83, 0.27], [3.83, 10.72, 7.82], [0.56, 5.34, 7.7], [6.88, 9.16, 4.35], [5.31, 4.3, 4.93], [5.32, 10.57, 2.56], [4.83, 2.62, 7.41], [6.8, 0.09, 0.14], [8.03, 7.44, 6.32], [6.08, 2.83, 0.15], [2.05, 0.27, 10.36]], "Y": [[8.52, 6.29, 2.92], [4.6, 8.07, 6.77], [7.4, 9.64, 8.21], [9.09, 1.9, 2.11], [1.95, 9.56, 4.63], [0.45, 4.85, 4.32], [9.67, 10.64, 5.67], [8.72, 8.82, 0.32]]}}, "density": {"method": "The volume that VASP's r²SCAN+rVV10 gave after the learned potential's quench.", "known_error": "It was 4% from the measured density (root mean square) in 45 oxide glasses and dense films.", "g_per_cm3": 3.04}, "thermal_conductivity": {"method": "Calculated by the harmonic theory of Allen and Feldman, in r²SCAN+rVV10 without spin, by our plane-wave PAW DFT code. That relaxed the cell's atoms again at its volume, to 0.003 eV/Å, and found its force constants by perturbation theory, at 500 eV and Γ. They were interpolated to 4×4×4 wavevectors, with the long-ranged forces of the Born charges. A mode's diffusivity sums its couplings to the others by the heat flux, and we gave that sum's delta function a Gaussian's standard deviation of 1.4 meV, which is four spacings of the lower half of the modes. The modes have Bose–Einstein statistics, and the structure is frozen at every temperature. Anharmonicity, the long free paths of sound waves, any electrons' heat and a film's interfaces are left out.", "known_error": "It usually reads low, and it failed its check on films. For about 55 bulk oxide glasses at room temperature, it gave a median 0.8 of the measured value, and 0.65 to 1.1 for eight in ten. About a quarter of those were measured as diffusivities, which we multiplied by our own heat capacities. For 19 oxide and nitride films the median was 0.8 too, but that range was 0.5 to 1.6, and it predicted the changes between one laboratory's films no better than assuming none. In–Zn and In–Ga–Zn oxides read 0.45 to 0.75, and no oxide of Hf or Zr could be checked. Other temperatures are nearly unchecked, and the cold values can be much lower still, as Si₃N₄'s was at 100 K.", "at_300_k_w_per_m_k": 0.675, "along_x_y_and_z_at_300_k_w_per_m_k": [0.748, 0.641, 0.635], "by_temperature_w_per_m_k": {"100 K": 0.377, "150 K": 0.496, "200 K": 0.576, "250 K": 0.632, "300 K": 0.675, "400 K": 0.734, "500 K": 0.772, "600 K": 0.798}}, "dielectric_response": {"method": "Perturbation theory in r²SCAN+rVV10 by our DFT code, on a shifted 2×2×2 mesh, with the ions' part from the harmonic modes at Γ. One soft mode can dominate that part in a cell.", "known_error": "These weren't themselves checked against measurements. In 356 oxide cells both constants were a median 2% above those of a method in VASP, whose static constant erred by about 25% against measured oxides. That one was 1.6 to 1.8 times too high for five of nine films with much La or Zr, and only 0.4 to 0.6 of the four highest measured constants, those of Nb₂O₅, SrTa₂O₆, LaLuO₃ and a bismuth borate.", "electronic_dielectric_constant": 2.56, "static_dielectric_constant": 6.21, "mean_born_charges_e": {"O": -1.71, "P": 3.52, "Si": 3.31, "Y": 3.57}}, "run_times": ["r²SCAN+rVV10 relaxation, perturbation theory with a field and Allen–Feldman sums in our DFT code (99 atoms): 434 s on 16 vCPUs (AMD EPYC)."]}